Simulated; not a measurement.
{"formula": "UI2Br2", "space_group": "C2/c", "property": "refractive index and optical absorption", "method": {"name": "r²SCAN+rVV10 by independent particles, moved to HSE06's gap, without excitons, local fields, phonons or spin–orbit coupling", "program": "dft", "known_error": "We have no test on magnets, and in our tests on 54 other crystals with direct gaps over 1.2 eV, it missed the refractive index measured below the gap by 3% on average."}, "notes": ["Spin–orbit coupling, which is left out, splits a partly filled f shell, and may change the gap and this spectrum markedly.", "The onsets share the error of HSE06's gap. We have no test on such magnets, and in our tests on four magnetic dioxides of actinides HSE06 missed the measured gap by 0.3 eV on average.", "The remaining notes are on the crystal's structure and ground state.", "A partly filled 5f shell has several states in r²SCAN, and a calculation can end in one that is up to 0.1 eV per atom above the lowest, with another gap and another ranking of the magnetic orders.", "The ground state's moments on uranium are the spins alone, without the orbital moments that spin–orbit coupling brings. The real moments on uranium, and their order, may be quite different, or they may vanish.", "r²SCAN puts the filled 5f levels of uranium too high and the empty ones too low, so the real gap may be much wider than r²SCAN's, as it was by 1.5 to 2 eV in our tests of three dioxides.", "With spin–orbit coupling a gap in r²SCAN+rVV10 is usually too narrow, so it needn't be nearer the real one than the gap without.", "r²SCAN+rVV10 can choose the wrong magnetic order, or give one to a crystal that really has none."], "caution": "The crystal's structure or ground state is in some doubt; see the notes after the results.", "values": {"refractive_index_at_long_wavelengths": 2.08, "electronic_permittivity": 4.33, "refractive_index_at_589_nm": 2.37, "refractive_index_at_589_nm_by_polarisation": {"at 30° from a": 2.19, "along b": 2.41, "at 29° from c": 2.52}, "birefringence_at_long_wavelengths": 0.199, "birefringence_at_589_nm": 0.325, "abbe_number": null, "onset_of_direct_absorption_at_1_per_μm_eV": 2.02, "onset_above_band_gap_eV": 0.03, "onset_of_direct_absorption_at_10_per_μm_eV": 3.06, "direct_absorption_at_589_nm_per_μm": 3.1, "efficiency_of_an_ideal_solar_cell_0.5_μm_thick_by_direct_absorption_percent": 21.8}, "structure": {"cell": {"a": 13.503, "b": 8.225, "c": 7.27, "beta": 90.72}, "sites": [["U", "4e", 0, 0.1437, 0.25], ["I", "8f", 0.134, 0.3823, 0.104], ["Br", "8f", 0.1154, 0.1077, 0.5847]], "relaxed_in": "r²SCAN+rVV10", "starting_structure": "a calculated one, made by putting other elements into a structure from the Materials Project or the Crystallography Open Database and relaxing it with the learned potential PET-OMat"}, "ground_state": {"method": "r²SCAN+rVV10", "program": "dft", "energy_above_hull_meV_per_atom": 30, "magnetic_order": "ferromagnetic", "kind_of_order_is_decided_in_this_method": false}, "notes_on_the_results": {"notes": ["Every transition is moved up by 1.26 eV, which makes the least direct gap 1.99 eV, as in HSE06. That is also its band gap.", "The transition across r²SCAN+rVV10's least direct gap, at Γ, is weak: its Kane energy 2|p|²/m is 0.03 eV, as a mean over polarisations. No transition at that point up to 3.0 eV higher has a mean Kane energy of 1 eV.", "Some polarisation reaches 1 per μm at 1.99 eV, and at 2.12 eV all of them do, a spread of 0.13 eV. The first polarisation lies along b and the last at 37° from a, 89° apart.", "Up to 9 eV, the mean ε₂, smoothed by 0.1 eV, has 5 peaks, of which the lowest in energy and the most prominent are 1.1 at 2.3 eV, 2.4 at 4.3 eV, 3.7 at 6.3 eV and 3.0 at 7.3 eV.", "Light of 589 nm lies above the direct gap, so the index there is the real part of a complex one, which we haven't tested and which can change fast with the wavelength. The mean index doesn't rise from 656 nm to 486, where it is 2.25 and 2.19, so it has no Abbe number.", "Sunlight (AM1.5G) offers 14.8 mA/cm² above the band gap of 1.99 eV, of which a film 500 nm thick on a mirror, with no reflection at its front, absorbs 14.0. With only the radiative loss of a perfect absorber with that gap, a film's efficiency would be 21.8%. That is as uncertain as the absorption near the edge.", "The shift exceeds the gap that it corrects, so the strength of the absorption near the edge is uncertain. Where that absorption is strong, the index is uncertain too, even at long wavelengths. In a magnet one shift for all transitions is crude, and those within an ion's own shell, which colour many such crystals, are missing. Its magnetic order, with its orbitals, has less symmetry than the given structure, and so adds to any difference between polarisations. Domains, or warmth, would average that part out. Local fields would lower the index and the absorption most for light polarised perpendicular to its chains. With uranium, spin–orbit coupling could lower the edge by anything from almost nothing to about 1.2 eV, and no value from this spectrum is corrected for that. If p, d or f levels of uranium and I form a band edge, spin–orbit coupling mixes them, which can brighten a weak or forbidden transition, though not one that parity forbids, and can shrink the spread between polarisations. r²SCAN+rVV10 misplaces the f levels of uranium, so the transitions from or to them are unreliable.", "The remaining notes are on the crystal's structure and ground state.", "The crystal's relaxation moved far from the starting structure.", "The magnetic order is undecided, since an order that lay near or below parallel spins in rougher runs has no final run on this structure."]}, "run_times": {"this_property": ["HSE06 single point with band energies, 2 runs (10 atoms, 3×3×3 k-mesh, bands at 7 k-points, spin-polarised): 27 to 49 min each on 16 vCPUs.", "PBEsol+U single point, 3 runs (10 atoms, 8 k-points, spin-polarised): 25 s to 3.2 min each on 4 vCPUs (Intel Xeon), summing to 4.6 min.", "PBEsol+U search for the lowest filling of the orbitals (10 atoms, 8 k-points, spin-polarised, light settings): 5.8 min on 4 vCPUs (Intel Xeon).", "r²SCAN+rVV10 single point with independent-particle optics (10 atoms, 120 k-points, 92 empty bands, k·p interpolation between the k-points, spin-polarised): 26 min on 32 vCPUs (Intel Xeon).", "r²SCAN+rVV10 single point with independent-particle optics (10 atoms, 120 k-points, 1 k-point for the optics, 43 empty bands, spin-polarised): 10 min on 16 vCPUs (AMD EPYC).", "Together these used 38 vCPU-hours."]}}